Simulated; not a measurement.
{"property": "migration barrier of a dopant or an impurity", "host": "GeO2", "host_structure": "α-quartz", "guest": "F", "defect": "interstitial F", "charge": 1, "unpaired_electrons": 0, "choice_of_charge": "A rough first look in r²SCAN tried the charges +1 and −1. This one was taken as the lowest of those over part of the gap. It needn't be the stable one at a given Fermi level.", "definition": "The highest point of the lowest path that was found on which the guest can travel without end in at least one direction, counted from the defect's lowest form (a form is a relaxed local minimum), at a fixed charge and spin. As for diffusion in equilibrium, the path needn't pass through that form, though a guest that starts there has to get out of it first. The guest may take a host atom's site while that atom stays beside it (within 3.3 Å for the lowest form, unless the path has a lower one, and about 4.7 Å on the way, or 0.3 Å more in the larger cell). It leaves out the energy to form the defect, and any trapping at others.", "method": "Plane-wave PAW DFT in our DFT code, on the host's r²SCAN lattice, with the supercell fixed and all atoms free. Forms were relaxed from many starts and joined by climbing-image elastic bands, in r²SCAN at 420 eV, in 72 sites with one mean-value k-point. The search then went on from its low forms and hops in 243 sites with the Γ point. In all it took 226 relaxations and 154 bands in r²SCAN. r²SCAN's barrier is from single points on the deciding structures, at 520 eV with one mean-value k-point. HSE06's adds to each of those the change from r²SCAN to HSE06 in the 72-site cell, where both relaxed the forms and the bands. HSE06 had no search of its own. The barrier has no spin polarisation. Single points at 420 eV, with the searches' k-points, then tested the lowest form and the highest saddle against r²SCAN's triplet and, if that lay under 2.5 eV above, against a start with opposite spins. Warnings about magnetism can come from those. A charged cell has a uniform background, and no correction, which would nearly cancel in a barrier. There is no zero-point, thermal, spin–orbit or added dispersion term.", "known_errors": "Against measured barriers of interstitials, r²SCAN missed 13 in covalent semiconductors, mostly silicon, by 0.11 eV on average (at worst 0.75 too low); 5 of H, Li and He in TiO₂, SnO₂ and In₂O₃ by 0.42 eV on average (at worst 1.15 too low); and 10 loosely measured ones, most in nitrides, by 0.43 eV on average (at worst 1.15 too low). HSE06 did about as well. None was of a halogen or in HfO₂, ZrO₂ or Al₂O₃, and a measured barrier can include trapping or be along a harder direction. The search can miss a lower form or path. A second one, with other random starts and twice the effort, moved 3 of 97 barriers by over 0.1 eV. VASP, on the same structures, came within 0.02 eV of 18 r²SCAN barriers of closed-shell defects in hosts with a gap, on average, and 0.11 at worst.", "migration_barrier_eV": {"r2SCAN": 0.99, "HSE06": 1.45}, "r2SCAN_barrier_is_for_travel": "along [0 0 1]", "directions": {"about": "These are r²SCAN's as relaxed, and those by extent count from form A. Directions and planes are in the conventional cell, and stand for their equivalents, which together may span more dimensions than one path does. All but the lowest had a lighter search, and so are upper bounds.", "r2SCAN_barriers_by_extent_of_travel_eV": {"along [0 0 1]": 0.99, "in all three dimensions": 1.28}, "if_it_never_rests_on_a_host_site": {"r2SCAN_barrier_eV": 0.51, "from_a_form_whose_r2SCAN_energy_is_eV": 0.48, "which_is": "F 0.7 Å from a site of O, with a displaced O atom 2.3 Å from it. Nearest to the guest are 1 Ge at 1.81 Å and 1 Ge at 2.03 Å."}}, "path": {"about": "Structures and energies here are r²SCAN's as relaxed, before the final single points, and energies count from form A. A letter stands for all of a form's copies by symmetry, and a hop may be taken either way. Up to five of the lowest forms are listed, with those on the path. Other atoms than those named may lie well off their sites.", "forms": {"A": {"r2SCAN_energy_eV": 0.0, "is": "F 0.4 Å from a site of O, with a displaced O atom 2.6 Å from it. Nearest to the guest are 2 Ge at 1.87 to 1.90 Å."}, "B": {"r2SCAN_energy_eV": 0.03, "is": "F 0.5 Å from a site of O, with a displaced O atom 2.5 Å from it. Nearest to the guest are 2 Ge at 1.86 to 1.91 Å."}, "C": {"r2SCAN_energy_eV": 0.04, "is": "F on a site of O, with a displaced O atom 3.0 Å from it. Nearest to the guest are 2 Ge at 1.87 to 1.91 Å."}, "D": {"r2SCAN_energy_eV": 0.06, "is": "F on a site of O, with a displaced O atom 3.1 Å from it. Nearest to the guest are 2 Ge at 1.87 to 1.91 Å."}, "E": {"r2SCAN_energy_eV": 0.1, "is": "F 0.3 Å from a site of O, with a displaced O atom 3.3 Å from it. Nearest to the guest are 2 Ge at 1.86 to 1.92 Å."}, "F": {"r2SCAN_energy_eV": 0.6, "is": "F between the sites. Nearest to the guest are 1 O at 1.45 Å."}, "G": {"r2SCAN_energy_eV": 0.87, "is": "F between the sites. Nearest to the guest are 1 O at 1.45 Å."}}, "hops": [{"hop": 1, "between": ["F", "G"], "largest_moves": "F by 1.8 Å", "r2SCAN_energies_along_it_eV": [0.6, 0.66, 0.79, 0.91, 0.87]}, {"hop": 2, "between": ["G", "G"], "largest_moves": "F by 1.0 Å", "r2SCAN_energies_along_it_eV": [0.87, 0.92, 0.99, 0.92, 0.87], "is_the_highest": true}, {"hop": 3, "between": ["F", "F"], "largest_moves": "F by 1.0 Å", "r2SCAN_energies_along_it_eV": [0.6, 0.65, 0.77, 0.65, 0.6]}], "a_sequence_of_hops_that_repeats": [1, 2, 1, 3], "at_the_highest_saddle": "Nearest to the guest are 2 O at 1.78 Å.", "r2SCAN_top_of_the_lowest_path_found_that_passes_through_A_as_relaxed_eV": 1.24}, "r2SCAN_as_relaxed_by_sites_in_the_supercell_eV": {"72": 1.0, "243": 0.99, "72, for the larger cell's form and saddle": 1.0}, "structures": {"about": "The cells are the host's r²SCAN ones. The atoms are those within 4.5 Å of the guest, in Å from it, as r²SCAN relaxed them. The saddle needn't lie beside the lowest form.", "space_group": "P3_121 (152)", "conventional_cell_ang": [[4.986, 0.0, 0.0], [-2.493, 4.318, 0.0], [0.0, 0.0, 5.677]], "supercell_ang": [[-7.48, 12.955, 0.0], [-7.48, -12.955, 0.0], [0.0, 8.637, 17.032]], "lowest_form": ["F 0.00 0.00 0.00", "Ge 1.00 -0.48 -1.51", "Ge -1.78 0.13 0.64", "O -1.51 1.85 0.99", "O 2.51 -0.63 -0.74", "O -2.56 -0.47 -0.78", "O 0.22 -1.95 -1.90", "O 0.62 0.80 -2.60", "O 0.06 -2.63 1.12", "O -1.87 -0.87 2.03", "O 0.61 0.77 3.01", "O 2.54 1.64 1.08", "Ge 3.29 0.13 0.67", "Ge -0.88 -2.24 2.54", "O -3.01 1.63 1.12", "Ge 1.64 2.09 2.53", "O 3.09 -0.91 2.04", "O -2.38 2.50 -1.75", "O -0.12 3.85 -0.73", "O 2.61 2.50 -1.76", "O 0.64 3.43 2.04", "Ge -0.91 -2.30 -3.23", "Ge 1.64 2.13 -3.15", "O -1.89 -0.93 -3.63", "Ge 0.71 -4.18 0.64", "O 0.11 -1.82 3.91", "Ge -4.25 -0.28 -1.25", "Ge 0.73 -0.27 4.42"], "highest_saddle": ["F 0.00 0.00 0.00", "O -0.63 -0.14 -1.66", "O 0.44 0.48 1.66", "Ge -2.29 -0.39 -0.98", "Ge 1.48 1.79 0.98", "O -2.31 -1.45 0.40", "O 2.41 1.28 -0.40", "O 0.34 2.98 0.45", "O -2.75 1.19 -0.45", "Ge 0.48 -0.82 -2.94", "Ge 0.47 -0.82 2.94", "Ge 2.96 -0.30 -0.90", "Ge -1.22 -2.71 0.90", "O 2.80 -1.35 0.49", "O -0.23 -3.10 -0.49", "O 2.03 -0.98 -2.22", "O -0.17 -2.25 2.22", "O -3.02 -1.05 -2.40", "O 2.42 2.09 2.40", "O -0.44 3.29 -2.29", "O -2.63 2.03 2.29", "O -0.16 -2.35 -3.40", "O 2.12 -1.04 3.40", "Ge 0.42 4.03 -0.96", "Ge -3.70 1.65 0.96", "O 0.30 0.30 -4.24", "O -0.41 -0.11 4.24"]}, "warnings_in_any_run_including_those_set_aside": {"cutoff_below_recommended": "The cutoff of 420 eV is below the recommended 500 eV.", "barrier_in_doubt": "The path is highest at an end point, so it has no barrier, to the accuracy of force_tolerance.", "neb_end_point": "The last end point is at least 0.561 eV higher than another geometry on the same side of the energy maximum, so the barrier from this end point is underestimated.", "lost_moment": "An atom or the cell lost its initial magnetic moment."}, "run_times": ["a first look at one charge, with several r²SCAN relaxations side by side, in our DFT code (73 atoms): 221 s on 16 vCPUs (AMD EPYC).", "a stretch of the search, which is many r²SCAN relaxations and elastic bands, in our DFT code, 3 runs (73 to 244 atoms): 5,739 to 6,267 s each on 16 vCPUs (AMD EPYC).", "r²SCAN single point, in our DFT code, 2 runs (73 atoms): 15 to 21 s each on 16 vCPUs (AMD EPYC).", "r²SCAN single point, at the higher cutoff and on the finer mesh, in our DFT code, 6 runs (244 atoms): 64 to 99 s each on 16 vCPUs (AMD EPYC).", "relaxations in r²SCAN and then in HSE06, in our DFT code, 3 runs (73 atoms): 77 to 88 s each on 16 vCPUs (AMD EPYC).", "elastic bands in r²SCAN and then in HSE06, with their ends' relaxations, in our DFT code, 3 runs (73 atoms): 326 to 426 s each on 16 vCPUs (AMD EPYC).", "HSE06 single point, in our DFT code (73 atoms): 44 s on 16 vCPUs (AMD EPYC).", "r²SCAN single points that test a closed shell against spin-polarised states, in our DFT code (244 atoms): 255 s on 16 vCPUs (AMD EPYC).", "r²SCAN and HSE06 single points that test a closed shell against spin-polarised states, in our DFT code, 2 runs (73 atoms): 224 to 237 s each on 16 vCPUs (AMD EPYC)."]}